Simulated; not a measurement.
{"material": "Pm-3m LiTl(100) on Fd-3m YPt₂(100)", "family": "joints between two conductors", "design": {"substrate": "YPt2", "film": "LiTl", "fit": 1}, "method": "One abrupt interface between two stoichiometric slabs in vacuum, at 0 K, with the film strained to the substrate. Indices are on the axes of each space group's standard setting. Each crystal was relaxed beforehand in r²SCAN+rVV10 in VASP. The learned potential PET-MAD ranked its faces and endings, and with D3 chose the arrangement, and but for magnetic metals and some other magnets set the film's thinning and inner displacements and each slab's far face, which DFT holds as they are. r²SCAN+rVV10 in our DFT code (PAW, 480 eV, dipole correction) relaxed up to 6 Å on each side of the interface, and the same atoms of each slab alone, for up to three pairs of endings. The values are those of the pair with the highest work of separation less the cost of its two cuts, which is the potential's less what the bare slabs gain in DFT.", "check_against_measurements": {"summary": "The works were compared with published values for 30 pairs. The 6 pairs of solid elements, whose values rest on estimated surface energies, were 0.27 J/m² off (root mean square), but the 24 of a metal on a carbide, nitride or boride, mostly measured as liquid drops and then raised by 28% (the median by which the solid metals' calculated surface energies exceed their liquids' measured surface tensions), were 1.3 J/m² too high on average, and their differences hardly beat predicting none (1.15 against 1.26 J/m²). The work functions of 41 faces, nearly all of elements, were 0.31 eV off, and 0.11 eV too low on average. Works between other compounds, and the distance, are unchecked. About a fifth of the library was added after this comparison: most of its magnets, ordered alloys and semimetals, every crystal of over 24 atoms, and those with Pr, Nd or a noble gas.", "properties": {"work of separation": {"bar": "missed, with an error in a change of 1.18 J/m², against a bar of 0.45 and 1.44 for predicting no change", "least_change_taken_as_resolved": "1.45 J/m²"}, "contact potential": {"bar": "missed, with an error in a change of 0.41 eV, against a bar of 0.30 and 0.82 for predicting no change", "least_change_taken_as_resolved": "0.45 eV"}}}, "warnings": ["Nothing tests how far the two crystals would react in time, or whether this interface could be grown. Other faces, endings or oxygen contents can give very different values."], "caution": "Some of these results are doubtful; see the notes after them.", "substrate": {"formula": "YPt2", "space_group": "Fd-3m", "lattice_lengths_A": [7.633, 7.633, 7.633], "face": "(100)", "cells_in_the_ending": 1, "outer_planes_before_relaxing": "Pt, Y at 1.0 Å, Pt₂ at 1.9 Å, Y at 2.9 Å (the cut goes through a plane of Pt₂, and leaves it partly filled, with Pt)", "on_the_relaxed_bare_face": "each element's outermost atom lies at a depth of 0.0 Å for Pt and 0.5 Å for Y", "bare_work_function_eV": 3.98}, "film": {"formula": "LiTl", "space_group": "Pm-3m", "lattice_lengths_A": [3.43, 3.43, 3.43], "face": "(100)", "cells_in_the_ending": 1, "outer_planes_before_relaxing": "Li, Tl at 1.7 Å", "on_the_relaxed_bare_face": "each element's outermost atom lies at a depth of 0.0 Å for Li and 1.7 Å for Tl", "note": "The lattice lengths are the unstrained crystal's, and the bare levels the strained film's.", "bare_work_function_eV": 2.94}, "fit": "5 cells of LiTl(100) on 2 of YPt₂(100), with [02-1] along [001], in 58.3 Å² and 82 atoms; the film is strained by −0.5% and −0.5% in the plane and +0.7% along its normal", "values": {"work_of_separation_J_per_m2": 2.14, "shortest_distance_across_A": 2.51, "contact_potential_eV": -1.04}, "standard_errors": {"work_of_separation_J_per_m2": 0.01, "contact_potential_eV": 0.48, "shortest_distance_across_A": 0.06}, "definitions": {"work_of_separation_J_per_m2": "The energy to part the interface into two relaxed slabs, with the film still strained.", "shortest_distance_across_A": "The shortest distance between an atom of the substrate and one of the film.", "contact_potential_eV": "The film's work function less the substrate's, on the bare faces that join.", "standard_errors": "Rough allowances for tied endings, a field in a slab, charge in r²SCAN's bands or a semimetal's gap on the k-mesh. They aren't statistical, and leave out the method's own error."}, "search": ["the learned potential PET-MAD, with D3's dispersion, relaxed 48 placings of 6 pairs of endings, and has a work of separation of 2.25 J/m² for this one", "YPt₂ ends, before relaxing and in one cell of its face, in Pt, Y at 1.0 Å, Pt₂ at 1.9 Å, Y at 2.9 Å (the cut goes through a plane of Pt₂, and leaves it partly filled, with Pt)", "LiTl ends, before relaxing and in one cell of its face, in Li, Tl at 1.7 Å"], "other_endings": ["in the same DFT with LiTl ending in Tl, Li at 1.7 Å, which ranks 0.04 J/m² behind: contact potential −0.08 eV and work of separation 2.13 J/m², with a bare work function of 3.90 eV for LiTl and Li–Pt nearest across (its joined cell's furthest atom, of Li, moved 2.04 Å; less sure, for a rearranged joined cell and a slab that may have changed form)", "in the same DFT with YPt₂ ending in Pt₂, Y at 1.0 Å, Pt₂ at 1.9 Å, Y at 2.9 Å, which ranks 0.06 J/m² behind: contact potential −1.49 eV and work of separation 2.15 J/m², with a bare work function of 4.43 eV for YPt₂ and Li–Pt nearest across (its joined cell's furthest atom, of Li, moved 1.52 Å; less sure, for a rearranged joined cell)", "another pair of endings ties with the first, in this ranking or in the potential's alone, so its values could have come first"], "bonding": "shortest distance across 2.51 Å (Li–Pt, the film's atom first); contacts within 1.17 times their covalent radii and 0.7 Å of both atoms' shortest: Li–Pt 24.0 per nm² at 2.51–3.06 Å, Tl–Pt 5.1 per nm² at 2.88–2.94 Å, Li–Y 8.6 per nm² at 2.96–3.29 Å, Tl–Y 5.1 per nm² at 3.43–3.63 Å", "structure": {"cell_A": [[5.397, 5.397, 0.0], [-5.397, 5.397, 0.0], [0.0, 0.0, 40.32]], "symbols": "Pt Y Pt Pt Y Pt Pt Y Pt Pt Y Pt Pt Y Pt Pt Y Pt Pt Y Pt Pt Y Pt Pt Y Pt Pt Y Pt Pt Y Pt Pt Y Pt Pt Y Pt Pt Y Pt Tl Li Tl Li Tl Li Tl Li Tl Li Tl Li Tl Li Tl Li Tl Li Tl Li Tl Li Tl Li Tl Li Tl Li Tl Li Tl Li Tl Li Tl Li Tl Li Tl Li", "substrate_atoms": 42, "positions_from_the_learned_potential_A": [[-0.0, 3.51, 7.35], [-2.7, 8.04, 7.86], [-1.3, 5.46, 8.74], [-4.1, 5.46, 8.74], [0.0, 2.6, 9.84], [-2.7, 6.76, 10.63], [2.7, 4.08, 10.64], [-0.0, 10.75, 11.63], [1.35, 2.7, 12.55], [-1.35, 8.1, 12.55], [-2.7, 5.4, 13.5], [-0.0, 4.05, 14.45], [0.0, 1.35, 14.45], [2.68, 2.7, 15.37], [-1.48, 5.42, 16.26], [-4.16, 5.4, 16.41], [0.02, 2.73, 17.26], [-2.77, 6.81, 18.21], [2.67, 4.05, 18.34], [5.28, 5.4, 19.13], [-1.03, 8.03, 19.98], [-0.0, 8.91, 7.35], [2.7, 8.04, 7.86], [4.09, 5.46, 8.74], [1.3, 5.46, 8.74], [0.0, 7.99, 9.84], [2.7, 6.76, 10.63], [-2.7, 4.08, 10.64], [-0.0, 5.35, 11.63], [1.35, 8.1, 12.55], [-1.35, 2.7, 12.55], [2.7, 5.4, 13.5], [0.0, 9.44, 14.45], [0.0, 6.75, 14.45], [2.69, 8.1, 15.37], [3.92, 5.37, 16.27], [1.24, 5.39, 16.45], [0.02, 8.1, 17.24], [2.7, 6.82, 18.24], [-2.73, 4.07, 18.24], [0.1, 5.43, 19.19], [-1.05, 2.79, 19.94], [-3.28, 4.76, 32.97], [1.03, 1.53, 31.1], [-3.29, 4.77, 29.52], [1.03, 1.54, 27.8], [-3.28, 4.78, 26.08], [0.95, 1.65, 24.39], [-3.23, 4.82, 22.92], [1.51, 2.59, 20.28], [-0.05, 3.68, 32.97], [-1.12, 5.85, 31.1], [-0.05, 3.69, 29.52], [-1.12, 5.86, 27.8], [-0.05, 3.7, 26.08], [-1.04, 5.84, 24.44], [-0.14, 3.96, 22.36], [-2.52, 5.53, 20.48], [1.03, 6.92, 32.97], [-0.04, 9.09, 31.1], [1.03, 6.93, 29.52], [-0.05, 9.1, 27.8], [1.03, 6.94, 26.08], [-0.06, 9.03, 24.52], [0.84, 6.83, 22.35], [-0.14, 9.32, 21.91], [4.27, 5.84, 32.97], [-2.2, 2.61, 31.1], [4.27, 5.85, 29.52], [-2.2, 2.62, 27.8], [4.27, 5.86, 26.08], [-2.23, 2.54, 24.29], [-0.85, 1.06, 22.22], [1.71, 8.19, 20.24], [-2.21, 8.0, 32.97], [2.11, 4.77, 31.1], [-2.21, 8.01, 29.52], [2.11, 4.78, 27.8], [-2.2, 8.02, 26.08], [2.17, 4.83, 24.15], [-2.3, 7.82, 22.63], [2.73, 4.93, 20.87]], "relaxed_positions_A": [[-0.0, 3.51, 7.35], [-2.7, 8.04, 7.86], [-1.3, 5.46, 8.74], [-4.1, 5.46, 8.74], [0.0, 2.6, 9.84], [-2.7, 6.76, 10.63], [2.7, 4.08, 10.64], [-0.0, 10.75, 11.63], [1.35, 2.7, 12.55], [-1.35, 8.1, 12.55], [-2.7, 5.4, 13.5], [0.0, 4.05, 14.45], [0.0, 1.35, 14.45], [2.71, 2.7, 15.38], [-1.48, 5.44, 16.28], [-4.17, 5.4, 16.42], [0.04, 2.73, 17.27], [-2.79, 6.78, 18.26], [2.66, 4.03, 18.32], [5.27, 5.42, 19.09], [-1.04, 8.04, 19.99], [-0.0, 8.91, 7.35], [2.7, 8.04, 7.86], [4.09, 5.46, 8.74], [1.3, 5.46, 8.74], [0.0, 7.99, 9.84], [2.7, 6.76, 10.63], [-2.7, 4.08, 10.64], [-0.0, 5.35, 11.63], [1.35, 8.1, 12.55], [-1.35, 2.7, 12.55], [2.7, 5.4, 13.5], [0.0, 9.44, 14.45], [0.0, 6.75, 14.45], [2.71, 8.1, 15.4], [3.92, 5.36, 16.27], [1.24, 5.4, 16.45], [0.05, 8.1, 17.27], [2.7, 6.8, 18.25], [-2.72, 4.06, 18.24], [0.06, 5.43, 19.15], [-1.06, 2.78, 19.93], [-3.25, 4.73, 33.26], [1.07, 1.5, 31.39], [-3.25, 4.74, 29.81], [1.07, 1.5, 28.09], [-3.25, 4.74, 26.37], [0.95, 1.65, 24.58], [-3.28, 4.79, 23.08], [1.51, 2.6, 20.26], [-0.01, 3.65, 33.26], [-1.09, 5.82, 31.39], [-0.01, 3.66, 29.81], [-1.09, 5.82, 28.09], [-0.01, 3.66, 26.37], [-1.01, 5.8, 24.63], [-0.09, 3.99, 22.36], [-2.56, 5.43, 20.52], [1.07, 6.89, 33.26], [-0.01, 9.06, 31.39], [1.07, 6.9, 29.81], [-0.01, 9.06, 28.09], [1.07, 6.9, 26.37], [-0.05, 8.97, 24.71], [0.85, 6.87, 22.39], [-0.17, 9.34, 21.94], [4.31, 5.81, 33.26], [-2.17, 2.58, 31.39], [4.31, 5.82, 29.81], [-2.17, 2.58, 28.09], [4.31, 5.82, 26.37], [-2.15, 2.53, 24.49], [-0.79, 1.1, 22.27], [1.68, 8.18, 20.21], [-2.17, 7.97, 33.26], [2.15, 4.74, 31.39], [-2.17, 7.98, 29.81], [2.15, 4.74, 28.09], [-2.17, 7.98, 26.37], [2.19, 4.82, 24.25], [-2.29, 7.74, 22.63], [2.72, 4.99, 20.85]], "largest_force_eV_per_A": 0.025}, "notes_on_the_results": {"warnings": ["The joined cell has rearranged, moving an atom of Li in LiTl by 1.8 Å, and another search could end elsewhere.", "In the joined cell, through much of the slab of LiTl, some distances between neighbours have changed by about 0.4 Å beyond any strain, so it may no longer have the structure that is named."]}, "run_times": ["structure search with the learned potential PET-MAD and D3 (82 atoms): 161 s on 16 vCPUs (AMD EPYC).", "r²SCAN+rVV10 relaxation of a slab in our DFT code, 7 runs (40 to 82 atoms): 30 to 190 s each on 16 vCPUs (AMD EPYC, Intel Xeon).", "r²SCAN+rVV10 single point of a slab in our DFT code, 7 runs (40 to 82 atoms): 36 to 265 s each on 16 vCPUs (Intel Xeon)."]}